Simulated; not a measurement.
{"formula": "NdNiSn", "space_group": "Pnma", "property": "Bader charges", "method": {"name": "r²SCAN, with Bader's analysis of the density", "program": "our DFT code", "known_error": "In our tests on ten compounds of lanthanides with 4f in the core, our DFT code's charge on the lanthanide was 0.03 to 0.08 e higher than VASP's, and no other element's differed by more."}, "notes": ["A Bader charge is not an oxidation state: in a salt it's usually smaller, and in an alloy it also counts how the atoms share the space.", "Our own script averages the atoms' charges, and gives any maximum of the density on a bond between two like atoms of a non-metal or metalloid to those atoms.", "Electrons between the atoms, as in an electride, count as an atom's unless the density has a maximum there.", "The values leave out spin–orbit coupling.", "The remaining notes are on the crystal's structure and ground state.", "Nd is calculated as trivalent, with its 4f electrons held in the core, so their moment and levels are left out. Its PAW file is pslibrary's, regenerated with an added f projector that was set by agreement with VASP.", "The ground state's values with spin–orbit coupling are our DFT code's without it, plus the changes that VASP finds in r²SCAN, since our DFT code can't add it with our PAW files that hold 4f electrons in the core."], "caution": "The crystal's structure or ground state is in some doubt; see the notes after the results.", "values": {"mean_charges_e": {"Nd": 1.42, "Ni": -0.75, "Sn": -0.67}, "mean_basin_volumes_Å3": {"Nd": 20.7, "Ni": 18.4, "Sn": 26.0}}, "structure": {"cell": {"a": 7.492, "b": 4.571, "c": 7.597}, "sites": [["Nd", "4c", -0.021, 0.25, 0.1968], ["Ni", "4c", 0.1875, 0.25, 0.5824], ["Sn", "4c", 0.3153, 0.25, 0.9089]], "relaxed_in": "r²SCAN", "starting_structure": "a measured one from the Crystallography Open Database"}, "ground_state": {"method": "r²SCAN", "program": "our DFT code", "energy_above_hull_meV_per_atom": 0, "magnetic_order_without_4f_moments": "none"}, "notes_on_the_results": {"notes": ["The remaining notes are on the crystal's structure and ground state.", "Learned potentials relaxed some other structures of this formula and put them higher, and DFT didn't calculate them, so one may still be lower."]}, "run_times": {"this_property": ["Our DFT code, r²SCAN single point with Bader charges (12 atoms, 350 k-points): 18 s on 16 vCPUs (AMD EPYC)."]}}